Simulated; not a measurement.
{"formula": "BaSn3S6", "space_group": "P2_1/m", "property": "lattice thermal conductivity", "of": {"temperature_K": 600}, "method": {"name": "the phonons' Boltzmann equation with three-phonon, four-phonon and isotope scattering, and wave-like tunnelling between branches, on forces from r²SCAN+rVV10", "program": "The DFT code, phono3py 4.13 and FourPhonon 1.3, with our own scripts for the force constants", "known_error": "In our tests near 300 K, some in PBEsol, crystals that were too anharmonic for this method or had imaginary modes came out at 0.3 to 4 times the measured value."}, "notes": ["The crystal is taken as perfectly ordered, and any mixing of its elements on one kind of site, as in a solid solution, would usually lower the conductivity, and greatly if their masses differ widely.", "An element's sites are numbered in the order in which the structure lists them.", "Wavevectors q are in the reciprocal axes of the conventional cell.", "The values leave out spin–orbit coupling."], "caution": "Some of these results are doubtful; see the notes after them.", "values": {"conductivity_W_per_m_K": null}, "structure": {"cell": {"a": 11.617, "b": 3.894, "c": 11.729, "beta": 112.77}, "sites": [["Ba", "2e", 0.1353, 0.25, 0.3906], ["Sn", "2e", 0.2324, 0.25, 0.7704], ["Sn", "2e", 0.471, 0.25, 0.3415], ["Sn", "2e", 0.8558, 0.25, 0.9909], ["S", "2e", 0.0384, 0.25, 0.8111], ["S", "2e", 0.2573, 0.25, 0.1775], ["S", "2e", 0.4464, 0.25, 0.7447], ["S", "2e", 0.6306, 0.25, 0.5591], ["S", "2e", 0.6751, 0.25, 0.0732], ["S", "2e", 0.8547, 0.25, 0.3921]], "relaxed_in": "r²SCAN+rVV10", "starting_structure": "a calculated one from the Alexandria database"}, "ground_state": {"method": "r²SCAN+rVV10", "program": "dft", "energy_above_hull_meV_per_atom": 64, "magnetic_order": "none"}, "notes_on_the_results": {"notes": ["The conductivity isn't settled, since at 600 K the calculated widths of its phonons are on average 9.8% of their frequencies, and we trust this perturbation theory only up to 8%. The fitted force constants give no imaginary phonon.", "The solution itself came to 0.75 W/(m K), as a mean over directions. That and the figures below may be far off, and count as no values. In our tests, crystals that were too anharmonic mostly came out at 0.4 to 0.9 times their measured conductivities, but CuI at 4 times. The force constants were fitted to the forces in 70 randomly displaced supercells, with Born charges found by perturbation theory with r²SCAN.", "By direction, the solution came to 0.61 W/(m K) along a, 0.95 along b and 0.70 along c, and its principal values are 0.59, 0.70 and 0.95. The lowest lies 1° from the normal to b and c.", "The heat capacity is 1.66 MJ/(m³ K). In displacements as large as classical thermal motion's, the cubic forces are 27% of the harmonic ones. The strongest bonds set that figure, which says little of a loosely held atom. Over all the modes, most of which carry little heat, the phonons' widths are on average 9.8% of their frequencies. Four-phonon collisions make 16% of the scattering of those that carry the heat.", "Half of the heat is carried by phonons below 30 cm⁻¹, and nine tenths below 102, in a spectrum that reaches 342. Half is carried by free paths of over 12 nm, in modes that hold 0.39% of the heat capacity. Half is carried by phonons that are faster than 2.1 km/s, and half by those that live longer than 5.3 ps. These medians follow whichever modes still carry the heat, so more scattering can raise them.", "By frequency, in steps of 20 cm⁻¹ from zero, the shares of the heat are 15, 48, 15, 8, 5, 3, 2, 1 and 1%, with 4% above 180. By branch, counted from the lowest at each wavevector, the first 6 carry 19, 23, 25, 2, 3 and 2%, and the other 54 together 26%.", "These are the 8 modes with the largest shares of the heat on this mesh of 325 wavevectors, each with its number of equivalent wavevectors, its frequency, speed and lifetime, and their joint share: branch 3 at q = (1/5, 0, 0), ×2, 24 cm⁻¹, 3.8 km/s, 26 ps, 7.0%; branch 3 at q = (0, 0, 1/5), ×2, 26 cm⁻¹, 4.0 km/s, 19 ps, 5.7%; branch 3 at q = (0, 1/13, 0), ×2, 30 cm⁻¹, 4.2 km/s, 9.7 ps, 3.9%; branch 3 at q = (1/5, 0, −1/5), ×2, 29 cm⁻¹, 4.0 km/s, 11 ps, 3.4%; branch 2 at q = (1/5, 0, −1/5), ×2, 16 cm⁻¹, 2.3 km/s, 31 ps, 3.2%; branch 2 at q = (0, 1/13, 1/5), ×4, 22 cm⁻¹, 2.4 km/s, 14 ps, 2.7%; branch 2 at q = (1/5, 1/13, −1/5), ×4, 24 cm⁻¹, 2.4 km/s, 13 ps, 2.4%; branch 2 at q = (0, 1/13, 0), ×2, 18 cm⁻¹, 2.6 km/s, 15 ps, 2.2%. The modes nearest Γ also stand for the longer waves that the mesh misses, so their shares, and those of the lowest frequencies, depend on the mesh. The four-phonon rates are sampled at random, so the lifetime and share of a mode that is scattered mostly that way can be far off.", "It would be 14% higher without four-phonon scattering, the same with one isotope of each element, and the same by relaxation times, which treat every collision as resisting the flow. Tunnelling between modes gives 36% of it, or 0.27 W/(m K), which is left out of the shares of the heat above. Our own correction for the longest sound waves, which phono3py's mesh samples poorly, gives 12% of the conductivity. In grains of 100 nm, whose walls scatter every phonon, it is 0.65 W/(m K), or 87% as much. That includes 0.27 W/(m K) of tunnelling, which was calculated again with the walls' scattering added to the modes' widths. Of the heat in those grains, tunnelling aside, half is carried below 37 cm⁻¹ and nine tenths below 115, and the lowest three branches carry 59%. With tunnelling, the conductivity within such a grain is 0.50 W/(m K) along a, 0.88 along b and 0.58 along c. Tunnelling isn't calculated again for the mean values without four-phonon scattering and with one isotope of each element, but is held at 0.27 W/(m K).", "By the fitted force constants, the lowest optical mode at Γ is 35 cm⁻¹, moving the atoms mostly along b, with 85% of its kinetic energy on Sn (49% on Sn2 and 26% on Sn3) and 15% on S; and the lowest mode of the waves that double the cell, at q = (0, 0, 1/2), is 28 cm⁻¹, moving the atoms mostly along a, with 62% of its kinetic energy on Sn (27% on Sn3 and 23% on Sn1), 27% on S and 11% on Ba. Under 40 cm⁻¹ the fit can be off by tens of cm⁻¹, and can hide a weak instability. A mode can be low because its atoms are heavy, so these shares needn't show which atom is held most loosely.", "At 600 K its phonons are strongly damped. Heat then also shifts their frequencies, which is left out, and can change the value by a third or more.", "A separate calculation of its harmonic spectrum, by frozen waves, found no imaginary mode at its own wavevectors.", "The remaining notes are on the crystal's structure and ground state.", "At its size, the gap in r²SCAN+rVV10 is typically 20 to 40% too narrow, by our tests, and can be under half the real one."]}, "run_times": {"this_property": ["Drawing of randomly displaced supercells: 2 s on 4 vCPUs (AMD EPYC).", "r²SCAN+rVV10 single point, 74 runs: from 14 s (60 atoms, 5 k-points) to 2.2 min (100 atoms, 2×2×2 k-mesh) on 16 vCPUs, summing to 40 min.", "r²SCAN DFPT permittivity and Born charges with their ground state (20 atoms, 48 k-points, further k-points of its own for the field's response): 57 s on 16 vCPUs (Intel Xeon).", "phono3py and FourPhonon, phonon Boltzmann transport with three-phonon scattering and randomly sampled four-phonon processes, after a fit of force constants to given forces (20 atoms, 325 three-phonon q-points): 5.2 min on 16 vCPUs (AMD EPYC).", "Together these used 12 vCPU-hours."]}}